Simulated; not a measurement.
{"series": "MoCl* → Mo* + Cl* on Mo(321)", "what_changes": "the layer that covers the face", "about": "These values are gathered from the members' own records, and the series may have further members that aren't given here. A pair of members is compared in the methods that have both. The methods disagree on it if two put it in opposite orders, each by more than any stated margin, and it's otherwise too close to tell if one is within that margin. Signs are counted likewise. A percentage is null where the mean size is within the margin. Agreement between methods doesn't show that they're right.", "quantities": [{"quantity": "the top above the reactants, in eV", "methods_and_checks": ["Plane-wave PAW DFT. rev-vdW-DF2 made the structures and vibrations, from starts that learned potentials proposed, and r²SCAN+rVV10, optB88-vdW and RPBE are single points on those structures. optB88-vdW is close kin to rev-vdW-DF2, so their agreement shows little. RPBE has no dispersion, so it binds large fragments too weakly, to the slab and to each other. A star marks what is adsorbed. Energies are electronic, with no zero-point energy unless they say so. PET-MAD ran with D3 dispersion. A covered cell keeps its whole layer, and no barrier to getting through that is counted. Against 15 barriers of small molecules on Ru, Rh, Ir and NiAl, derived from measurements (three are those of functionals that match molecular beams, one of them RPBE), the mean absolute error was 0.41 eV (46% of the mean size) in rev-vdW-DF2, 0.50 (55%) in r²SCAN+rVV10, 0.35 (39%) in optB88-vdW and 0.16 (18%) in RPBE. On average rev-vdW-DF2 put the 7 from the gas 0.56 eV (77%) too low, the 5 splittings on the surface 0.29 eV (31%) too low and the 3 recombinations 0.28 eV (22%) too high. In rev-vdW-DF2, 29 differences between them of over 0.2 eV (0.87 on average) were 58% off, and 86% had the right sign. So rev-vdW-DF2 missed our pass mark (0.2 eV and 25%, with differences under 50% off and 85% right in sign). RPBE met it. Trends between faces are barely tested. No measured case had a halogen, a precursor or a large ligand, or was on Mo or a silicide. That check is of clean faces. Among spectators only two values were checked, water's binding among O on Ru and CO's barrier to burning among O on Rh (with 0.44 of a layer, against the measured 0.5), and the mean absolute error was 0.18 eV (20% of the mean size) in rev-vdW-DF2, 0.33 (37%) in r²SCAN+rVV10, 0.18 (21%) in optB88-vdW and 0.27 (30%) in RPBE. These are too few for a pass."], "members": [{"member": "none", "rev-vdW-DF2": 0.25, "r²SCAN+rVV10": 0.3, "optB88-vdW": 0.22, "RPBE": 0.24}, {"member": "Cl*, 8 in the cell, or 7.2 a nm²", "note": "Its own record lists doubts. ", "rev-vdW-DF2": 0.96, "r²SCAN+rVV10": 1.07, "optB88-vdW": 0.96, "RPBE": 1.2}, {"member": "Si*, 18 in the cell, or 16.2 a nm²", "note": "Its own record lists doubts.", "rev-vdW-DF2": 0.62, "r²SCAN+rVV10": 0.72, "optB88-vdW": 0.56, "RPBE": 0.5}], "agreement": {"margin": 0.05, "all methods but RPBE": {"on_each_member's_sign": {"agree": 3, "disagree": 0}, "on_each_pair's_order": {"agree": 3, "disagree": 0}}, "all methods": {"on_each_member's_sign": {"agree": 3, "disagree": 0}, "on_each_pair's_order": {"agree": 3, "disagree": 0}}, "r²SCAN+rVV10 against rev-vdW-DF2": {"on_each_member's_sign": {"agree": 3, "disagree": 0}, "on_each_pair's_order": {"agree": 3, "disagree": 0}, "mean_difference": 0.0867, "mean_absolute_difference_as_percent_of_the_mean_size": 14.2, "mean_absolute_difference_in_changes_between_members_as_percent_of_their_mean_size": 8.5}, "optB88-vdW against rev-vdW-DF2": {"on_each_member's_sign": {"agree": 3, "disagree": 0}, "on_each_pair's_order": {"agree": 3, "disagree": 0}, "mean_difference": -0.03, "mean_absolute_difference_as_percent_of_the_mean_size": 4.9, "mean_absolute_difference_in_changes_between_members_as_percent_of_their_mean_size": 8.5}, "RPBE against rev-vdW-DF2": {"on_each_member's_sign": {"agree": 3, "disagree": 0}, "on_each_pair's_order": {"agree": 3, "disagree": 0}, "mean_difference": 0.0367, "mean_absolute_difference_as_percent_of_the_mean_size": 20.2, "mean_absolute_difference_in_changes_between_members_as_percent_of_their_mean_size": 50.7}}}]}